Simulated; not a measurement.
{"material": "amorphous Nb₅₀La₂₇Al₂₃ oxide", "nominal_atomic_percent": {"Al": 7.67, "La": 9.0, "Nb": 16.67, "O": 66.67}, "how_its_cells_were_made": "The learned potential PET-MAD-S 1.6 cooled 6 melts of about 101 atoms (starting temperature 3600 to 4200 K) at 80 to 92 K/ps, with its pressure corrected to DFT's, to 45% of their starting temperature, and then to 300 K in a few ps. VASP, in r²SCAN+rVV10 without spin, then relaxed each glass's atoms and volume at 0 K. Springs kept the hot anions from pairing. So fast a quench leaves more disorder than a real glass has, and the composition may really crystallise or unmix.", "cell": "Number 4 of 6. One cell's values scatter about the glass's.", "atoms_in_the_cell": {"Al": 7, "La": 9, "Nb": 16, "O": 64}, "structure": {"method": "A learned potential's quench, last relaxed in r²SCAN+rVV10 by our DFT code.", "cubic_cell_side_angstrom": 10.838, "positions_angstrom": {"Al": [[2.98, 5.97, 7.88], [5.1, 9.23, 0.19], [2.17, 8.86, 9.42], [8.55, 5.36, 0.66], [4.88, 0.41, 8.93], [8.32, 9.07, 1.62], [7.77, 5.22, 6.75]], "La": [[5.66, 2.88, 5.63], [5.69, 3.62, 9.44], [2.76, 7.27, 2.44], [10.07, 0.09, 3.85], [5.82, 9.99, 3.96], [0.81, 3.28, 1.93], [2.11, 3.19, 9.08], [8.78, 8.1, 9.19], [0.14, 6.83, 6.62]], "Nb": [[10.28, 7.0, 3.25], [9.29, 3.06, 9.93], [2.41, 4.46, 5.09], [0.83, 6.37, 10.38], [0.56, 10.63, 7.04], [6.28, 6.98, 1.75], [6.85, 0.85, 1.13], [10.41, 0.25, 10.6], [5.42, 6.55, 4.83], [5.3, 3.82, 2.15], [10.3, 2.9, 6.89], [5.04, 8.46, 8.08], [2.75, 1.46, 4.51], [8.62, 4.28, 3.97], [7.81, 0.67, 7.17], [2.13, 10.51, 1.56]], "O": [[5.62, 7.38, 6.61], [4.27, 3.07, 3.49], [3.22, 2.81, 5.92], [1.43, 5.66, 8.64], [1.95, 9.84, 7.88], [3.93, 1.82, 9.27], [5.9, 0.08, 10.46], [0.27, 2.09, 10.34], [9.34, 8.67, 3.05], [3.89, 4.66, 8.46], [6.48, 4.26, 7.38], [8.66, 1.3, 10.66], [1.43, 0.29, 5.19], [2.55, 1.25, 2.55], [2.39, 6.05, 6.23], [6.26, 1.43, 8.02], [9.72, 2.88, 3.53], [6.19, 8.29, 9.53], [9.74, 5.87, 4.74], [1.44, 10.26, 10.57], [6.68, 7.62, 3.52], [0.85, 7.44, 4.3], [6.95, 3.51, 3.55], [9.79, 6.19, 10.41], [10.31, 10.66, 8.74], [8.16, 0.0, 2.35], [7.11, 5.6, 5.12], [10.48, 9.3, 6.16], [2.18, 5.14, 3.4], [5.07, 5.72, 2.86], [3.83, 9.75, 1.48], [4.4, 5.03, 5.28], [8.77, 2.15, 8.14], [3.95, 9.62, 9.66], [7.83, 9.8, 7.71], [8.72, 3.82, 5.96], [6.57, 2.67, 0.9], [1.41, 9.37, 2.71], [4.28, 7.98, 4.26], [4.37, 0.66, 4.92], [1.46, 2.89, 4.19], [8.75, 6.45, 7.49], [3.33, 7.62, 8.35], [10.44, 3.86, 8.54], [0.16, 0.65, 1.66], [9.34, 9.57, 0.26], [2.16, 7.68, 0.04], [9.6, 3.82, 0.81], [8.0, 4.4, 9.85], [6.73, 5.22, 1.07], [7.14, 0.68, 5.42], [6.51, 9.2, 1.44], [5.6, 0.84, 2.42], [0.64, 4.23, 6.15], [4.18, 3.84, 0.75], [0.46, 6.62, 1.73], [1.48, 4.67, 0.16], [9.7, 1.08, 6.13], [0.94, 1.78, 7.41], [0.44, 7.96, 9.05], [4.76, 7.48, 0.83], [8.92, 5.52, 2.5], [4.98, 10.16, 7.45], [8.04, 7.34, 0.91]]}}, "density": {"method": "The volume that VASP's r²SCAN+rVV10 gave after the learned potential's quench.", "known_error": "It was 4% from the measured density (root mean square) in 45 oxide glasses and dense films.", "g_per_cm3": 5.15}, "thermal_conductivity": {"method": "Calculated by the harmonic theory of Allen and Feldman, in r²SCAN+rVV10 without spin, by our plane-wave PAW DFT code. That relaxed the cell's atoms again at its volume, to 0.003 eV/Å, and found its force constants by perturbation theory, at 500 eV and Γ. They were interpolated to 4×4×4 wavevectors, with the long-ranged forces of the Born charges. A mode's diffusivity sums its couplings to the others by the heat flux, and we gave that sum's delta function a Gaussian's standard deviation of 1.2 meV, which is four spacings of the lower half of the modes. The modes have Bose–Einstein statistics, and the structure is frozen at every temperature. Anharmonicity, the long free paths of sound waves, any electrons' heat and a film's interfaces are left out.", "known_error": "It usually reads low, and it failed its check on films. For about 55 bulk oxide glasses at room temperature, it gave a median 0.8 of the measured value, and 0.65 to 1.1 for eight in ten. About a quarter of those were measured as diffusivities, which we multiplied by our own heat capacities. For 19 oxide and nitride films the median was 0.8 too, but that range was 0.5 to 1.6, and it predicted the changes between one laboratory's films no better than assuming none. In–Zn and In–Ga–Zn oxides read 0.45 to 0.75, and no oxide of Hf or Zr could be checked. Other temperatures are nearly unchecked, and the cold values can be much lower still, as Si₃N₄'s was at 100 K.", "at_300_k_w_per_m_k": 0.795, "along_x_y_and_z_at_300_k_w_per_m_k": [0.793, 0.808, 0.785], "by_temperature_w_per_m_k": {"100 K": 0.393, "150 K": 0.548, "200 K": 0.658, "250 K": 0.738, "300 K": 0.795, "400 K": 0.868, "500 K": 0.91, "600 K": 0.935}}, "dielectric_response": {"method": "Perturbation theory in r²SCAN+rVV10 by our DFT code, on a shifted 2×2×2 mesh, with the ions' part from the harmonic modes at Γ. One soft mode can dominate that part in a cell.", "known_error": "These weren't themselves checked against measurements. In 356 oxide cells both constants were a median 2% above those of a method in VASP, whose static constant erred by about 25% against measured oxides. That one was 1.6 to 1.8 times too high for five of nine films with much La or Zr, and only 0.4 to 0.6 of the four highest measured constants, those of Nb₂O₅, SrTa₂O₆, LaLuO₃ and a bismuth borate.", "electronic_dielectric_constant": 4.29, "static_dielectric_constant": 20.6, "mean_born_charges_e": {"Al": 3.21, "La": 4.39, "Nb": 5.55, "O": -2.36}}, "run_times": ["r²SCAN+rVV10 relaxation, perturbation theory with a field and Allen–Feldman sums in our DFT code (96 atoms): 424 s on 16 vCPUs (AMD EPYC)."]}